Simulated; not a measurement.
{"formula": "MoFeIr6", "space_group": "P4/mmm", "property": "relaxed structure and formation energy", "method": {"name": "r²SCAN", "program": "dft", "known_error": "On magnetic metals in our tests, it missed measured formation enthalpies by 0.08 eV per atom and volumes by 2% on average. Its competing phases and elements may have used any of our builds. Put on one zero, their energies agreed within 0.13 meV per atom in nine of ten, but about one magnetic run in fifty ended in another state."}, "notes": ["A learned potential took the relaxation's first steps, and DFT finished it. No distortion of lower symmetry was looked for, except any that an order of spins or orbitals brings, so the crystal may be unstable against one.", "The values with spin–orbit coupling rest on a further run, with no atom moved and the spins started along c. All the others leave it out.", "The hull is built from a list of measured and predicted phases of these elements, in the same method. Most of those were relaxed by a learned potential and then loosely by DFT, which in a few left the potential's cell as it was.", "In our tests the cohesive energies of 22 transition metals missed by 0.4 eV per atom on average, and a compound carries its elements' errors in proportion.", "The states at the Fermi level are averaged over about 0.1 eV.", "A label such as Ir1 counts that element's sites, in the structure's order.", "The formation energy is relative to bcc Mo, ferromagnetic bcc Fe and fcc Ir.", "Our list of phases has no other structure of this formula, so none was compared.", "r²SCAN puts the magnetic metals Cr, Fe and Co too low in energy beside many of their compounds, so one that has been made can seem unstable, most of all where that element is among its competing phases. In our tests, the formation energies of CoSb, Co₂P, Zr₂Co, HfCo₂, FeGe, FeSi and Cr₃Si lay about 0.1 to 0.2 eV per atom above measured ones, but those of Pt's alloys with Cr or Fe (CrPt₃, FePt, FePt₃ and Fe₃Pt) lay about as far below.", "r²SCAN can give a metal moments that are too large, or that the real one lacks, and can choose the wrong order."], "structure": {"cell": {"a": 3.838, "c": 7.681}, "sites": [["Mo", "1a", 0, 0, 0], ["Fe", "1b", 0, 0, 0.5], ["Ir", "1c", 0.5, 0.5, 0], ["Ir", "1d", 0.5, 0.5, 0.5], ["Ir", "4i", 0, 0.5, 0.2479]], "relaxed_in": "r²SCAN", "before_relaxation": {"source": "a calculated one from the Alexandria database", "space_group": "P4/mmm", "cell": {"a": 3.866, "c": 7.718}, "sites": [["Mo", "1a", 0, 0, 0], ["Fe", "1b", 0, 0, 0.5], ["Ir", "1c", 0.5, 0.5, 0], ["Ir", "1d", 0.5, 0.5, 0.5], ["Ir", "4i", 0, 0.5, 0.2497]]}}, "values": {"formation_energy_eV_per_atom": -0.241, "energy_above_hull_meV_per_atom": 0, "cohesive_energy_eV_per_atom": 6.87, "band_gap_eV": 0.0, "states_at_fermi_level_per_eV_per_atom": 0.58, "unenhanced_sommerfeld_coefficient_mJ_per_K2_per_mol_of_atoms": 1.38, "density_g_per_cm3": 19.15, "volume_Å3_per_atom": 14.15, "magnetic_order": "antiferromagnetic", "kind_of_order_is_decided_in_this_method": true, "net_moment_μB_per_formula_unit": 0.0, "formation_energy_with_spin_orbit_eV_per_atom": -0.237, "band_gap_with_spin_orbit_eV": 0.0, "states_at_fermi_level_with_spin_orbit_per_eV_per_atom": 0.62, "dimensions_of_bonding": 3, "is_polar": false, "nearest_neighbours_Å": {"Ir–Ir": 2.7, "Mo–Ir": 2.7, "Fe–Ir": 2.71}, "neighbours": {"Mo": "12 Ir (8 at 2.70 and 4 at 2.71 Å) [cuboctahedron]", "Fe": "12 Ir (4 at 2.71 and 8 at 2.73 Å) [cuboctahedron]", "Ir1": "8 Ir at 2.70 Å and 4 Mo at 2.71 Å [cuboctahedron]", "Ir2": "4 Fe at 2.71 Å and 8 Ir at 2.73 Å [cuboctahedron]", "Ir3": "2 Mo at 2.70 Å, 8 Ir (2 at 2.70, 4 at 2.71 and 2 at 2.73 Å) and 2 Fe at 2.73 Å [cuboctahedron]"}, "shortest_distances_of_other_pairs_Å": {"Mo–Mo": 3.84, "Fe–Fe": 3.84, "Mo–Fe": 3.84}, "lowest_mixture_of_other_formulas": [{"formula": "MoIr3", "space_group": "P6_3/mmc", "share_of_atoms": 0.5, "formation_energy_eV_per_atom": -0.36, "structure_is_from": "the Materials Project"}, {"formula": "FeIr7", "space_group": "Fm-3m", "share_of_atoms": 0.333, "formation_energy_eV_per_atom": -0.071, "structure_is_from": "Alexandria"}, {"formula": "FeIr", "space_group": "Pm-3m", "share_of_atoms": 0.167, "formation_energy_eV_per_atom": -0.2, "structure_is_by_analogy": true}], "energy_above_that_mixture_meV_per_atom": -5}, "run_times": {"relaxation_and_ground_state": ["The learned potential PET-OMat, first guess at the structure, which DFT may not use (8 atoms): 8 s on 4 vCPUs (Intel Xeon).", "r²SCAN single point, 10 runs: from 5 s (8 atoms, 384 k-points, light settings) to 27 s (16 atoms, 200 k-points, spin-polarised, light settings) on 4 vCPUs (AMD EPYC), summing to 2.3 min.", "r²SCAN single point, 4 runs (16 atoms, spin-polarised): from 12 s (192 k-points, light settings) to 25 s (400 k-points) on 16 vCPUs (AMD EPYC), summing to 66 s.", "r²SCAN relaxation, 4 runs (spin-polarised): from 11 s (8 atoms, 384 k-points, 4 steps) to 36 s (16 atoms, 400 k-points, 3 steps) on 16 vCPUs (AMD EPYC), summing to 86 s.", "r²SCAN single point with band energies (16 atoms, 400 k-points, bands at 166 k-points, spin-polarised): 51 s on 16 vCPUs (AMD EPYC).", "r²SCAN single point with density of states (16 atoms, 108 k-points, 864-point k-mesh for the density of states, spin-polarised): 30 s on 16 vCPUs (AMD EPYC).", "r²SCAN+SOC single point with density of states (16 atoms, 108 k-points, 864-point k-mesh for the density of states): 93 s on 16 vCPUs (AMD EPYC).", "Together these used 97 vCPU-minutes."]}}